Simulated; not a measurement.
{"material": "amorphous Ga₂Sr₂O₅ on Si", "family": "amorphous insulators on silicon, germanium and other cubic channels", "design": {"channel": "Si", "host": "Ga", "guest": "Sr", "share": 0.5, "nitrogen": 0}, "what": "one periodic stack of amorphous Ga₂Sr₂O₅ and Si(001), with two interfaces", "formula": "Ga28Sr28O86Si88", "method": "A stack is periodic, with two abrupt interfaces on Si(001), and has no native oxide, interlayer, hydrogen or fixed charge. The insulator has just enough extra anions to take the electrons of the faces' cut bonds. The insulator was melted and quenched between the faces by the learned potential PET-MAD, with every mass set to 25 u, under restraints that keep the channel whole, its back bonds free of anions, the anions apart and the film unpolarised. Then r²SCAN relaxed it for up to about eight steps at one k-point, with the channel's inner planes held, and lined up the two sides by the potentials at their atoms. The insulator's edges are medians over 6 cells of the glass alone, which PET-MAD quenched and r²SCAN relaxed. They are from PBE0 with 1/ε∞ of exact exchange, in one snapshot of PET-MAD's zero-point and 300 K vibrations. The channel's edges are HSE06's at r²SCAN's lattice, with the valence edge raised as spin–orbit coupling raises r²SCAN's. The code is our DFT code, but for the channel's lattice and spin–orbit shift and the glass's ε∞, which are VASP's.", "check_against_measurements": {"summary": "This method failed its check, against internal photoemission from one group on 12 channels and photoemission from seven groups on silicon. Between channels, a change in the insulator's conduction edge over the channel's valence edge was 0.68 eV off (root mean square), where 0.5 was allowed and predicting no change gives 0.70. A change of insulator was 0.69 eV off for electrons, against 0.64, and 0.87 for holes, against 0.92. Without silica, both were about twice as far off as predicting no change. Against internal photoemission, the conduction edges of insulators other than silica lay 0.5 eV too low on silicon, on average, and 0.5 eV too high on germanium. Barriers for holes were 0.7 eV too high on average, and Al₂O₃'s and HfO₂'s on silicon 0.9 to 2.3 eV too high. Nine of the alloy channels weren't compared, SiGe among them. The channel's gap, which the barrier for electrons subtracts, is unchecked, as are the density, the permittivity and the bonds.", "properties": {}}, "caveats": ["The potential feels no long-range field, and it sets where the ions near the interface end up, and so the interface's dipole. Melting eight pairs again in r²SCAN moved their mean barriers by up to 0.7 eV, and the standard errors leave that out.", "A stack has a gap if r²SCAN gives it over 0.3 eV at its one k-point. The others are averaged in, and the mean is unsound if they are the majority.", "By our own rule, a cell is partly crystallised if its cations' strongest Bragg peak is over half a perfect crystal's. Glassy ones have 0.15 to 0.4 of it, and some lie between.", "The hybrid's gaps of these glasses can miss those of real films by about 2 eV either way. Silica's is 9.9 eV against a measured 8.9 (Afanas'ev and Stesmans, 2000)."], "this_stack": {"electron_barrier_ev": 0.211, "hole_barrier_ev": 3.933, "r2scan_gap_at_one_k_point_ev": 0.844}, "mean_of_all_stacks": {"electron_barrier_ev": 0.602, "hole_barrier_ev": 3.541, "percent_with_a_gap": 90.0}, "partly_crystallised": false, "strongest_bragg_peak_of_the_cations": 0.175, "mean_atom_of_the_channel_faces": {"bonds_to_insulator_anions": 2.062, "bonds_to_insulator_cations": 0.0, "bonds_along_the_face": 0.0, "share_with_under_four_bonds": 0.0}, "largest_force_left_ev_angstrom": 0.077, "quench_ps": 13.8, "structure_from_learned_potential": {"lattice_angstrom": [[10.88, 0.0, 0.0], [0.0, 10.88, 0.0], [0.0, 0.0, 34.195]], "sites_fractional": [["Si", 0.0279, 0.0207, 0.3991], ["Si", 0.2336, 0.2329, 0.4021], ["Si", 0.967, 0.4823, 0.3989], ["Si", 0.2663, 0.7732, 0.3989], ["Si", 0.4737, 0.9891, 0.3964], ["Si", 0.7708, 0.2638, 0.3982], ["Si", 0.5208, 0.5186, 0.3992], ["Si", 0.7232, 0.7324, 0.4001], ["Si", 0.1226, 0.3771, 0.3623], ["Si", 0.37, 0.1319, 0.3578], ["Si", 0.1256, 0.8762, 0.3578], ["Si", 0.3744, 0.6254, 0.3606], ["Si", 0.6258, 0.374, 0.3595], ["Si", 0.8827, 0.1263, 0.3588], ["Si", 0.6234, 0.8789, 0.36], ["Si", 0.8671, 0.6265, 0.3585], ["Si", 0.0038, 0.2529, 0.3188], ["Si", 0.2499, 0.0012, 0.3178], ["Si", 0.9981, 0.7495, 0.3192], ["Si", 0.2485, 0.5001, 0.3206], ["Si", 0.5009, 0.2516, 0.3189], ["Si", 0.752, 0.0014, 0.3199], ["Si", 0.4991, 0.7508, 0.3193], ["Si", 0.7476, 0.499, 0.3181], ["Si", 0.125, 0.125, 0.2784], ["Si", 0.375, 0.375, 0.2784], ["Si", 0.125, 0.625, 0.2784], ["Si", 0.375, 0.875, 0.2784], ["Si", 0.625, 0.125, 0.2784], ["Si", 0.875, 0.375, 0.2784], ["Si", 0.625, 0.625, 0.2784], ["Si", 0.875, 0.875, 0.2784], ["Si", 0.0, 0.0, 0.2386], ["Si", 0.25, 0.25, 0.2386], ["Si", 0.0, 0.5, 0.2386], ["Si", 0.25, 0.75, 0.2386], ["Si", 0.5, 0.0, 0.2386], ["Si", 0.75, 0.25, 0.2386], ["Si", 0.5, 0.5, 0.2386], ["Si", 0.75, 0.75, 0.2386], ["Si", 0.125, 0.375, 0.1989], ["Si", 0.375, 0.125, 0.1989], ["Si", 0.125, 0.875, 0.1989], ["Si", 0.375, 0.625, 0.1989], ["Si", 0.625, 0.375, 0.1989], ["Si", 0.875, 0.125, 0.1989], ["Si", 0.625, 0.875, 0.1989], ["Si", 0.875, 0.625, 0.1989], ["Si", 0.0, 0.25, 0.1591], ["Si", 0.25, 0.0, 0.1591], ["Si", 0.0, 0.75, 0.1591], ["Si", 0.25, 0.5, 0.1591], ["Si", 0.5, 0.25, 0.1591], ["Si", 0.75, 0.0, 0.1591], ["Si", 0.5, 0.75, 0.1591], ["Si", 0.75, 0.5, 0.1591], ["Si", 0.125, 0.125, 0.1193], ["Si", 0.375, 0.375, 0.1193], ["Si", 0.125, 0.625, 0.1193], ["Si", 0.375, 0.875, 0.1193], ["Si", 0.625, 0.125, 0.1193], ["Si", 0.875, 0.375, 0.1193], ["Si", 0.625, 0.625, 0.1193], ["Si", 0.875, 0.875, 0.1193], ["Si", 0.9998, 0.0006, 0.0811], ["Si", 0.251, 0.2508, 0.0802], ["Si", 0.0029, 0.4972, 0.0794], ["Si", 0.2527, 0.7448, 0.0777], ["Si", 0.5007, 0.9989, 0.079], ["Si", 0.7454, 0.2529, 0.0795], ["Si", 0.4938, 0.503, 0.0787], ["Si", 0.7518, 0.7491, 0.0793], ["Si", 0.1403, 0.3853, 0.0411], ["Si", 0.3751, 0.1235, 0.0399], ["Si", 0.1275, 0.8777, 0.0416], ["Si", 0.3685, 0.6156, 0.0333], ["Si", 0.6161, 0.3761, 0.0398], ["Si", 0.8739, 0.1267, 0.0424], ["Si", 0.6286, 0.8763, 0.0392], ["Si", 0.8776, 0.6223, 0.0391], ["Si", 0.019, 0.2439, 0.0085], ["Si", 0.2254, 0.0238, 0.0008], ["Si", 0.9885, 0.7717, 0.0024], ["Si", 0.3053, 0.477, 0.9767], ["Si", 0.4814, 0.2619, 0.9989], ["Si", 0.7785, 0.9824, 0.0008], ["Si", 0.5217, 0.734, 0.9999], ["Si", 0.7242, 0.5189, 0.0018], ["O", 0.2705, 0.9792, 0.958], ["Sr", 0.7446, 0.923, 0.5757], ["O", 0.7895, 0.7406, 0.5213], ["Sr", 0.608, 0.5665, 0.9139], ["Ga", 0.5794, 0.9337, 0.8412], ["O", 0.5146, 0.7929, 0.4973], ["O", 0.0644, 0.99, 0.7103], ["Ga", 0.5679, 0.3938, 0.6196], ["O", 0.8502, 0.7527, 0.8014], ["O", 0.5796, 0.2383, 0.6467], ["O", 0.8516, 0.5851, 0.8721], ["O", 0.6225, 0.7754, 0.8594], ["Ga", 0.7106, 0.9044, 0.6895], ["O", 0.2464, 0.6391, 0.8791], ["O", 0.6292, 0.7115, 0.5855], ["Ga", 0.5244, 0.1599, 0.5979], ["Ga", 0.2351, 0.9807, 0.7207], ["Sr", 0.2435, 0.576, 0.6472], ["Sr", 0.5218, 0.076, 0.7556], ["O", 0.2321, 0.0527, 0.8573], ["O", 0.7678, 0.7828, 0.4426], ["Ga", 0.3972, 0.361, 0.4731], ["Ga", 0.6754, 0.8231, 0.4883], ["O", 0.5324, 0.2587, 0.4932], ["O", 0.1305, 0.1261, 0.4124], ["O", 0.047, 0.6438, 0.6785], ["Sr", 0.5214, 0.0034, 0.9411], ["O", 0.6251, 0.6223, 0.41], ["Sr", 0.0954, 0.2166, 0.8336], ["Ga", 0.683, 0.3374, 0.7454], ["Sr", 0.058, 0.1775, 0.6676], ["Ga", 0.7468, 0.6184, 0.5592], ["O", 0.6791, 0.5347, 0.8091], ["Sr", 0.0576, 0.6885, 0.8433], ["O", 0.904, 0.3504, 0.816], ["O", 0.1496, 0.3558, 0.5646], ["O", 0.3351, 0.4589, 0.5121], ["Sr", 0.9535, 0.9701, 0.9225], ["O", 0.3935, 0.534, 0.9411], ["O", 0.3717, 0.8816, 0.4068], ["O", 0.578, 0.0629, 0.875], ["Ga", 0.3134, 0.488, 0.891], ["Sr", 0.9223, 0.2923, 0.5767], ["Sr", 0.2657, 0.7482, 0.9422], ["Ga", 0.2571, 0.9458, 0.8169], ["Sr", 0.9707, 0.5255, 0.9416], ["Ga", 0.0376, 0.0763, 0.7562], ["O", 0.2971, 0.4924, 0.7224], ["O", 0.8602, 0.5141, 0.5788], ["O", 0.2957, 0.2636, 0.7906], ["O", 0.886, 0.8784, 0.9907], ["Ga", 0.1904, 0.496, 0.5377], ["O", 0.2448, 0.3408, 0.8776], ["Ga", 0.7909, 0.7416, 0.8533], ["Ga", 0.6485, 0.3441, 0.525], ["O", 0.8071, 0.2968, 0.515], ["Ga", 0.4549, 0.5329, 0.7393], ["O", 0.291, 0.2694, 0.4442], ["O", 0.6828, 0.9821, 0.8008], ["O", 0.982, 0.8007, 0.5892], ["O", 0.2858, 0.8242, 0.7081], ["O", 0.9357, 0.0631, 0.5568], ["O", 0.2004, 0.0286, 0.7721], ["O", 0.3573, 0.3379, 0.9845], ["Sr", 0.4103, 0.6963, 0.8253], ["Ga", 0.6098, 0.1206, 0.4693], ["Sr", 0.1474, 0.2347, 0.929], ["O", 0.5495, 0.9274, 0.7036], ["O", 0.6942, 0.1877, 0.7205], ["O", 0.0337, 0.2407, 0.7439], ["O", 0.6041, 0.296, 0.5751], ["O", 0.6026, 0.2874, 0.7936], ["Sr", 0.8781, 0.5093, 0.6532], ["O", 0.6956, 0.9998, 0.4975], ["Ga", 0.826, 0.9119, 0.782], ["O", 0.3559, 0.1773, 0.6025], ["O", 0.8157, 0.867, 0.7305], ["Sr", 0.8671, 0.5001, 0.4916], ["Sr", 0.9747, 0.845, 0.661], ["O", 0.4932, 0.0395, 0.4414], ["Ga", 0.5495, 0.4309, 0.8205], ["O", 0.9524, 0.1689, 0.8907], ["O", 0.1778, 0.4696, 0.9525], ["O", 0.1131, 0.1273, 0.9918], ["Sr", 0.7743, 0.1643, 0.8384], ["Sr", 0.8946, 0.1063, 0.4878], ["Ga", 0.2694, 0.3215, 0.6018], ["O", 0.1013, 0.4829, 0.7788], ["O", 0.8668, 0.3731, 0.4146], ["O", 0.4507, 0.7148, 0.6551], ["O", 0.4749, 0.4635, 0.4398], ["O", 0.7329, 0.7475, 0.667], ["O", 0.7617, 0.4693, 0.9586], ["Ga", 0.0955, 0.7206, 0.5577], ["Sr", 0.1425, 0.677, 0.7402], ["O", 0.9102, 0.8306, 0.8764], ["Sr", 0.3359, 0.9035, 0.4813], ["O", 0.4682, 0.4849, 0.8651], ["O", 0.4095, 0.4983, 0.7908], ["O", 0.2098, 0.7871, 0.8051], ["O", 0.8276, 0.4345, 0.7382], ["Ga", 0.4519, 0.7905, 0.7036], ["O", 0.6557, 0.5144, 0.6409], ["O", 0.2173, 0.7539, 0.4428], ["O", 0.551, 0.2133, 0.9607], ["O", 0.6478, 0.5133, 0.5254], ["O", 0.4815, 0.7889, 0.9579], ["O", 0.7788, 0.019, 0.6563], ["O", 0.7467, 0.0305, 0.9572], ["O", 0.6267, 0.629, 0.9887], ["O", 0.8622, 0.277, 0.6471], ["O", 0.6981, 0.3585, 0.8729], ["O", 0.5617, 0.424, 0.7193], ["Ga", 0.0549, 0.9592, 0.5748], ["O", 0.1229, 0.9999, 0.6222], ["O", 0.0626, 0.5981, 0.5199], ["O", 0.1872, 0.3455, 0.6485], ["Sr", 0.7665, 0.2518, 0.9354], ["O", 0.5478, 0.0003, 0.5948], ["O", 0.4326, 0.9334, 0.8122], ["O", 0.966, 0.3023, 0.9682], ["O", 0.3266, 0.0909, 0.695], ["Ga", 0.7952, 0.4552, 0.8418], ["Sr", 0.403, 0.1998, 0.8503], ["Sr", 0.4583, 0.6292, 0.5402], ["O", 0.1472, 0.8723, 0.5347], ["O", 0.933, 0.0383, 0.7952], ["Ga", 0.6077, 0.6769, 0.6378], ["Ga", 0.7364, 0.1836, 0.6675], ["Sr", 0.3818, 0.297, 0.6848], ["Sr", 0.3467, 0.9699, 0.6314], ["Sr", 0.0081, 0.7603, 0.4655], ["O", 0.2322, 0.6269, 0.5744], ["O", 0.4033, 0.4325, 0.616], ["O", 0.5082, 0.6912, 0.7435], ["O", 0.9809, 0.966, 0.44], ["Ga", 0.9648, 0.3801, 0.7658], ["O", 0.9998, 0.5538, 0.4383], ["Ga", 0.2588, 0.412, 0.7732], ["O", 0.0469, 0.7298, 0.9609], ["O", 0.7284, 0.187, 0.4369], ["Sr", 0.7367, 0.6478, 0.7478]]}, "structure_after_r2scan": {"lattice_angstrom": [[10.88, 0.0, 0.0], [0.0, 10.88, 0.0], [0.0, 0.0, 34.195]], "sites_fractional": [["Si", 0.0296, 0.0216, 0.3977], ["Si", 0.2353, 0.2318, 0.4009], ["Si", 0.9724, 0.4835, 0.3964], ["Si", 0.2699, 0.7727, 0.3977], ["Si", 0.4765, 0.9884, 0.3948], ["Si", 0.7746, 0.2669, 0.3966], ["Si", 0.5249, 0.5179, 0.3981], ["Si", 0.7268, 0.7306, 0.3979], ["Si", 0.126, 0.3762, 0.3615], ["Si", 0.3718, 0.1314, 0.3572], ["Si", 0.1272, 0.8754, 0.3575], ["Si", 0.3767, 0.624, 0.3604], ["Si", 0.6271, 0.3736, 0.3587], ["Si", 0.8845, 0.1271, 0.3582], ["Si", 0.6265, 0.8787, 0.3593], ["Si", 0.87, 0.6261, 0.3571], ["Si", 0.0052, 0.2536, 0.3182], ["Si", 0.2505, 0.0012, 0.3174], ["Si", 0.9995, 0.7505, 0.3184], ["Si", 0.2501, 0.5003, 0.3199], ["Si", 0.5014, 0.2518, 0.3182], ["Si", 0.7533, 0.0024, 0.3192], ["Si", 0.4999, 0.751, 0.319], ["Si", 0.7481, 0.4992, 0.3174], ["Si", 0.125, 0.125, 0.2784], ["Si", 0.375, 0.375, 0.2784], ["Si", 0.125, 0.625, 0.2784], ["Si", 0.375, 0.875, 0.2784], ["Si", 0.625, 0.125, 0.2784], ["Si", 0.875, 0.375, 0.2784], ["Si", 0.625, 0.625, 0.2784], ["Si", 0.875, 0.875, 0.2784], ["Si", 0.0, 0.0, 0.2386], ["Si", 0.25, 0.25, 0.2386], ["Si", 0.0, 0.5, 0.2386], ["Si", 0.25, 0.75, 0.2386], ["Si", 0.5, 0.0, 0.2386], ["Si", 0.75, 0.25, 0.2386], ["Si", 0.5, 0.5, 0.2386], ["Si", 0.75, 0.75, 0.2386], ["Si", 0.125, 0.375, 0.1989], ["Si", 0.375, 0.125, 0.1989], ["Si", 0.125, 0.875, 0.1989], ["Si", 0.375, 0.625, 0.1989], ["Si", 0.625, 0.375, 0.1989], ["Si", 0.875, 0.125, 0.1989], ["Si", 0.625, 0.875, 0.1989], ["Si", 0.875, 0.625, 0.1989], ["Si", 0.0, 0.25, 0.1591], ["Si", 0.25, 0.0, 0.1591], ["Si", 0.0, 0.75, 0.1591], ["Si", 0.25, 0.5, 0.1591], ["Si", 0.5, 0.25, 0.1591], ["Si", 0.75, 0.0, 0.1591], ["Si", 0.5, 0.75, 0.1591], ["Si", 0.75, 0.5, 0.1591], ["Si", 0.125, 0.125, 0.1193], ["Si", 0.375, 0.375, 0.1193], ["Si", 0.125, 0.625, 0.1193], ["Si", 0.375, 0.875, 0.1193], ["Si", 0.625, 0.125, 0.1193], ["Si", 0.875, 0.375, 0.1193], ["Si", 0.625, 0.625, 0.1193], ["Si", 0.875, 0.875, 0.1193], ["Si", 0.0001, 0.0006, 0.0809], ["Si", 0.2502, 0.2516, 0.0801], ["Si", 0.0039, 0.4954, 0.0796], ["Si", 0.2537, 0.7431, 0.0773], ["Si", 0.5008, 0.999, 0.079], ["Si", 0.7455, 0.2527, 0.0795], ["Si", 0.4944, 0.5024, 0.0786], ["Si", 0.7524, 0.7492, 0.0793], ["Si", 0.1438, 0.3896, 0.0402], ["Si", 0.376, 0.1244, 0.0397], ["Si", 0.1293, 0.8774, 0.0415], ["Si", 0.3731, 0.6164, 0.0323], ["Si", 0.617, 0.3766, 0.0395], ["Si", 0.8741, 0.1279, 0.042], ["Si", 0.6293, 0.877, 0.0393], ["Si", 0.8793, 0.6219, 0.0395], ["Si", 0.022, 0.2452, 0.0095], ["Si", 0.2264, 0.024, 0.0007], ["Si", 0.9893, 0.7724, 0.0027], ["Si", 0.3148, 0.4814, 0.9763], ["Si", 0.4822, 0.2626, 0.9983], ["Si", 0.7786, 0.982, 0.0015], ["Si", 0.5254, 0.7354, 0.9994], ["Si", 0.7249, 0.5214, 0.002], ["O", 0.2669, 0.9837, 0.9566], ["Sr", 0.7525, 0.9278, 0.5703], ["O", 0.7947, 0.7429, 0.5189], ["Sr", 0.6175, 0.5486, 0.912], ["Ga", 0.5873, 0.9421, 0.8386], ["O", 0.5213, 0.7956, 0.4955], ["O", 0.0709, 0.9999, 0.707], ["Ga", 0.5814, 0.4009, 0.616], ["O", 0.8588, 0.762, 0.799], ["O", 0.5904, 0.2459, 0.6442], ["O", 0.8555, 0.5936, 0.8684], ["O", 0.6284, 0.7827, 0.8554], ["Ga", 0.7173, 0.9136, 0.6872], ["O", 0.2598, 0.6431, 0.8774], ["O", 0.6362, 0.715, 0.583], ["Ga", 0.5383, 0.166, 0.5955], ["Ga", 0.2421, 0.9896, 0.7159], ["Sr", 0.2503, 0.5846, 0.6441], ["Sr", 0.5366, 0.0846, 0.7551], ["O", 0.2448, 0.0604, 0.8532], ["O", 0.7743, 0.7793, 0.4407], ["Ga", 0.4001, 0.3617, 0.4712], ["Ga", 0.681, 0.8252, 0.4851], ["O", 0.5368, 0.2594, 0.4923], ["O", 0.1319, 0.1263, 0.4121], ["O", 0.0554, 0.656, 0.6754], ["Sr", 0.526, 0.005, 0.9402], ["O", 0.6299, 0.6208, 0.4095], ["Sr", 0.1016, 0.2213, 0.8344], ["Ga", 0.6894, 0.3455, 0.7437], ["Sr", 0.0746, 0.1866, 0.6632], ["Ga", 0.7541, 0.6224, 0.5568], ["O", 0.681, 0.5361, 0.8071], ["Sr", 0.0655, 0.6988, 0.8435], ["O", 0.9082, 0.355, 0.8136], ["O", 0.1565, 0.3616, 0.5625], ["O", 0.3376, 0.4613, 0.5097], ["Sr", 0.9581, 0.9677, 0.9245], ["O", 0.407, 0.5297, 0.9393], ["O", 0.3754, 0.8812, 0.4058], ["O", 0.5836, 0.0686, 0.8731], ["Ga", 0.3178, 0.4894, 0.8914], ["Sr", 0.9272, 0.3025, 0.5733], ["Sr", 0.2678, 0.7482, 0.9432], ["Ga", 0.2678, 0.9552, 0.8129], ["Sr", 0.9764, 0.5251, 0.9449], ["Ga", 0.0485, 0.0879, 0.753], ["O", 0.3012, 0.5021, 0.7188], ["O", 0.864, 0.5222, 0.5798], ["O", 0.2993, 0.28, 0.7901], ["O", 0.8855, 0.8776, 0.991], ["Ga", 0.1922, 0.5016, 0.5345], ["O", 0.2442, 0.3444, 0.8784], ["Ga", 0.7967, 0.7494, 0.851], ["Ga", 0.6554, 0.3468, 0.522], ["O", 0.8152, 0.3071, 0.5114], ["Ga", 0.4582, 0.5442, 0.7354], ["O", 0.2921, 0.2699, 0.4432], ["O", 0.6947, 0.9931, 0.7993], ["O", 0.9843, 0.8097, 0.5856], ["O", 0.2944, 0.8327, 0.7053], ["O", 0.9408, 0.0708, 0.5534], ["O", 0.2133, 0.0381, 0.7675], ["O", 0.3587, 0.338, 0.9822], ["Sr", 0.4141, 0.7052, 0.8264], ["Ga", 0.6135, 0.1216, 0.4672], ["Sr", 0.1563, 0.2336, 0.9308], ["O", 0.5562, 0.9398, 0.701], ["O", 0.704, 0.1971, 0.7184], ["O", 0.0413, 0.2516, 0.7405], ["O", 0.6252, 0.2987, 0.5732], ["O", 0.6055, 0.2934, 0.7913], ["Sr", 0.8847, 0.517, 0.6521], ["O", 0.7024, 0.0015, 0.495], ["Ga", 0.837, 0.922, 0.78], ["O", 0.3697, 0.1862, 0.5976], ["O", 0.8206, 0.8767, 0.7286], ["Sr", 0.8613, 0.5088, 0.4843], ["Sr", 0.98, 0.8558, 0.657], ["O", 0.4972, 0.0396, 0.4399], ["Ga", 0.5442, 0.4386, 0.8142], ["O", 0.9637, 0.1655, 0.8908], ["O", 0.189, 0.4862, 0.9507], ["O", 0.1142, 0.1271, 0.9928], ["Sr", 0.7873, 0.1674, 0.8407], ["Sr", 0.9006, 0.1144, 0.484], ["Ga", 0.2839, 0.3312, 0.5973], ["O", 0.1034, 0.4947, 0.7751], ["O", 0.8698, 0.377, 0.4133], ["O", 0.4573, 0.7271, 0.651], ["O", 0.4849, 0.4632, 0.4397], ["O", 0.7383, 0.7571, 0.6646], ["O", 0.7667, 0.4671, 0.9597], ["Ga", 0.0963, 0.7249, 0.5546], ["Sr", 0.1471, 0.6896, 0.7378], ["O", 0.9143, 0.8413, 0.874], ["Sr", 0.3406, 0.9047, 0.4791], ["O", 0.472, 0.466, 0.8622], ["O", 0.4097, 0.5164, 0.7873], ["O", 0.2166, 0.7961, 0.8033], ["O", 0.8321, 0.4437, 0.7365], ["Ga", 0.4602, 0.8017, 0.6997], ["O", 0.6598, 0.521, 0.6412], ["O", 0.2234, 0.7531, 0.442], ["O", 0.5533, 0.2144, 0.9601], ["O", 0.6525, 0.516, 0.5245], ["O", 0.4805, 0.7944, 0.9582], ["O", 0.7873, 0.0278, 0.6544], ["O", 0.748, 0.0286, 0.9572], ["O", 0.6305, 0.6315, 0.9864], ["O", 0.8736, 0.2843, 0.645], ["O", 0.7219, 0.3605, 0.8757], ["O", 0.5624, 0.4269, 0.7189], ["Ga", 0.06, 0.9659, 0.5706], ["O", 0.1303, 0.0059, 0.6177], ["O", 0.0611, 0.6005, 0.5177], ["O", 0.2053, 0.3555, 0.6447], ["Sr", 0.7748, 0.2503, 0.9379], ["O", 0.5577, 0.0061, 0.5916], ["O", 0.4428, 0.9378, 0.8085], ["O", 0.9747, 0.3038, 0.968], ["O", 0.3241, 0.1009, 0.6876], ["Ga", 0.7987, 0.4588, 0.8403], ["Sr", 0.411, 0.214, 0.8507], ["Sr", 0.4633, 0.6306, 0.5378], ["O", 0.1516, 0.8759, 0.5316], ["O", 0.946, 0.0473, 0.7924], ["Ga", 0.6149, 0.6838, 0.6352], ["Ga", 0.7479, 0.1923, 0.6656], ["Sr", 0.3932, 0.3042, 0.6814], ["Sr", 0.3534, 0.9772, 0.6259], ["Sr", 0.0143, 0.763, 0.4625], ["O", 0.2339, 0.6325, 0.5713], ["O", 0.418, 0.4427, 0.6095], ["O", 0.5195, 0.6986, 0.7378], ["O", 0.9803, 0.9672, 0.4385], ["Ga", 0.9695, 0.3872, 0.7638], ["O", 0.008, 0.5561, 0.4356], ["Ga", 0.2599, 0.4237, 0.77], ["O", 0.0463, 0.7345, 0.9602], ["O", 0.7315, 0.1924, 0.4359], ["Sr", 0.744, 0.6578, 0.7464]]}, "definitions": "The barrier for holes is the channel's valence edge less the insulator's, and that for electrons is the insulator's conduction edge less the channel's. By our own rule, the glass's valence edge passes over one filled level for every 20 anions, which in oxides usually puts it 0.2 to 0.7 eV under the highest, and with nitrogen can put it further. Its conduction edge passes over up to as many empty levels that are spread over fewer than ten atoms.", "run_times": ["r²SCAN and HSE06 on the channel's crystal in our DFT code (8 atoms): 26 s on 16 vCPUs (Intel Xeon).", "melt, quench and vibrations of the glass with PET-MAD, 6 runs (108 atoms): 1,003 to 1,596 s each on 4 vCPUs (AMD EPYC, Intel Xeon).", "r²SCAN relaxation of the glass in our DFT code, 6 runs (108 atoms): 214 to 1,415 s each on 16 vCPUs (Intel Xeon).", "levels of the glass in our DFT code, once with HSE06 and twice with dielectric-dependent PBE0, 6 runs (108 atoms): 373 to 773 s each on 16 vCPUs (AMD EPYC, Intel Xeon).", "melt and quench of the insulator on the channel with PET-MAD, 10 runs (230 atoms): 695 to 1,423 s each on 16 vCPUs (AMD EPYC, Intel Xeon).", "r²SCAN relaxation of the stack in our DFT code, 10 runs (230 atoms): 183 to 708 s each on 16 vCPUs (AMD EPYC, Intel Xeon)."]}